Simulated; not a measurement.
{"formula": "BP", "space_group": "F-43m", "property": "the optical frequencies, with the atoms that move in each", "method": {"name": "lattice dynamics at Γ, starting from the crystal as relaxed in HSE06", "program": "our DFT code", "run_in": "HSE06", "as_run": ["Our DFT code calculated the vibrations at Γ by perturbation theory in HSE06, for the relaxed crystal."], "in_general": "The harmonic frequencies at the zone centre of the primitive cell are calculated in the ground state's own method and magnetic order, for a metal or an insulator. They leave out the longitudinal shift, anharmonicity and the rest of the zone, so they can't show that a crystal is stable. Against 15 or more crystals' measurements, r²SCAN's and HSE06's highest frequency was typically 2 or 3% off, more if soft. Our DFT code gives the force constants, or VASP the forces on displaced atoms, from which our own scripts take them. The scripts impose the crystal's symmetry and the acoustic sum rule, and find the modes."}, "notes": ["Our DFT code calculated the vibrations at Γ by perturbation theory in HSE06, for the relaxed crystal."], "values": {"lowest_optical_vibration_at_Γ_in_cm⁻¹": 843, "highest_vibration_at_Γ_without_the_longitudinal_shift_in_cm⁻¹": 843}, "structure": {"cell": {"a": 4.525}, "sites": [["B", "4a", 0, 0, 0], ["P", "4c", 0.25, 0.25, 0.25]], "relaxed_in": "HSE06", "starting_structure": "a measured one from the Crystallography Open Database"}, "notes_on_the_results": {"notes": ["Optical vibrations at Γ in cm⁻¹: 843 (×3). Its kinetic energy is 74% B and 26% P. In a polar crystal these are the transverse frequencies.", "Each element's frequency in cm⁻¹, if one of its atoms moved in every primitive cell, all in step, with the other atoms held, as a root mean square over sites and directions: B 726 and P 429. That leaves out the forces between an atom and its own copies, the nearest 3.2 Å away, so an atom that moved alone could be far faster. The root mean square of all the frequencies at Γ, with the three acoustic ones as zero, is 596 cm⁻¹."]}, "run_times": {"this_calculation": ["Our DFT code, HSE06 DFPT Γ-point phonons with their ground state (2 atoms, 7×7×7 k-mesh): 10 s on 16 vCPUs (Intel Xeon)."]}}